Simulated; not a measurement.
{"formula": "Mg3N2", "space_group": "R-3c", "property": "Seebeck coefficient against doping and temperature", "of": {"carriers": "electrons"}, "method": {"name": "Boltzmann equation at a constant relaxation time, on HSE06's bands with spin–orbit coupling, as our own script fitted them to its levels and r²SCAN's", "program": "The DFT code and BoltzTraP2 26.3.1", "known_error": "In our only tests with gaps over 1 eV in r²SCAN, on three oxides and TiCoSb, whose gaps reach 2.2 eV, it fell short of all 14 measured coefficients, typically by a third."}, "notes": ["BoltzTraP2 interpolated the bands from 154 k-points that symmetry leaves distinct, and misses further points near the edges by about 2 meV.", "Each mass is that of one parabolic band with as many electrons and the same conductivity or Seebeck coefficient.", "The values without an axis are for grains of all orientations side by side.", "While one sign of carrier conducts, the coefficient depends on how the relaxation time changes with energy, and not on its length. The second set of values has scattering in proportion to the density of states, which in doped crystals missed measurements by more, nearly always falling short, and sometimes had the wrong sign.", "The highest power factor is sought among the dopings of 10¹⁷ to 10²¹ per cm³ that give the coefficient the carriers' own sign, and leave the Fermi level within 0.5 eV of the gap.", "Doping only moves the Fermi level in the static crystal's bands, which is crude at 10²¹ per cm³. Phonon drag and polarons are left out, and whether the crystal can be so doped or so heated isn't calculated.", "The remaining notes are on the crystal's structure and ground state.", "The gap in r²SCAN is typically 20 to 30% too narrow, by our tests."], "caution": "Some of these results are doubtful; see the notes after them.", "structure": {"cell": {"a": 5.386, "c": 14.277}, "sites": [["Mg", "18e", 0.2988, 0, 0.25], ["N", "12c", 0, 0, 0.1449]], "relaxed_in": "r²SCAN", "starting_structure": "a calculated one from the Alexandria database"}, "values": {"net_doping_per_cm3": [1e+18, 1e+19, 1e+20, 1e+21], "seebeck_coefficient_microvolt_per_K": {"300 K": [-296, -122, -32, null], "600 K": [-385, -197, -63, null], "900 K": [-440, -247, -91, null]}, "seebeck_coefficient_with_scattering_by_density_of_states_microvolt_per_K": {"300 K": [-247, -86, -15, null], "600 K": [-334, -151, -32, null], "900 K": [-386, -196, -51, null]}, "seebeck_coefficient_by_axis_microvolt_per_K": {"a": {"300 K": [-296, -123, -32, null], "600 K": [-386, -198, -64, null], "900 K": [-441, -248, -93, null]}, "c": {"300 K": [-294, -121, -31, null], "600 K": [-384, -195, -61, null], "900 K": [-437, -245, -89, null]}}, "conductivity_over_relaxation_time_1e18_per_ohm_m_s": {"300 K": [0.13, 1.3, 11, null], "600 K": [0.13, 1.2, 11, null], "900 K": [0.12, 1.2, 11, null]}, "conductivity_over_relaxation_time_by_axis_1e18_per_ohm_m_s": {"a": {"300 K": [0.11, 1.1, 9.6, null], "600 K": [0.11, 1.1, 9.5, null], "900 K": [0.1, 1.0, 9.3, null]}, "c": {"300 K": [0.17, 1.6, 13, null], "600 K": [0.16, 1.5, 13, null], "900 K": [0.15, 1.5, 13, null]}}, "fermi_level_above_the_conduction_band_bottom_eV": {"300 K": [-0.02, 0.07, 0.33, null], "600 K": [-0.1, 0.04, 0.33, null], "900 K": [-0.2, -0.01, 0.31, null]}, "conductivity_mass_in_electron_masses": {"300 K": [0.21, 0.22, 0.26, null], "600 K": [0.22, 0.23, 0.26, null], "900 K": [0.23, 0.24, 0.27, null]}, "seebeck_mass_in_electron_masses": {"300 K": [0.21, 0.21, 0.23, null], "600 K": [0.22, 0.22, 0.23, null], "900 K": [0.22, 0.22, 0.23, null]}, "highest_power_factor_over_relaxation_time_1e10_W_per_m_K2_s": {"300 K": 1.9, "600 K": 5.2, "900 K": 9.4}, "doping_at_that_power_factor_per_cm3": {"300 K": 9e+18, "600 K": 2e+19, "900 K": 5e+19}, "seebeck_coefficient_at_that_power_factor_microvolt_per_K": {"300 K": -132, "600 K": -135, "900 K": -135}, "gap_of_these_bands_eV": 2.31}, "ground_state": {"method": "r²SCAN", "program": "dft", "energy_above_hull_meV_per_atom": 56, "magnetic_order": "none"}, "notes_on_the_results": {"notes": ["The bands are r²SCAN's, corrected by a fit to HSE06's own levels at 44 k-points. Near the edges the fit misses a point that is left out of it by about 3 meV, on average.", "The bands have a gap of 2.31 eV, against a gap of 1.82 eV in r²SCAN with spin–orbit coupling.", "Within 0.3 eV of their bottom, the conduction bands have minima at Γ (one valley).", "A null Seebeck coefficient at one doping is where the Fermi level would lie over 0.5 eV beyond the gap, which wasn't calculated.", "The remaining notes are on the crystal's structure and ground state.", "The crystal lies 56 meV per atom above another structure of this formula, one from the Materials Project in space group Ia-3."]}, "run_times": {"this_property": ["r²SCAN+SOC single point with band energies, 3 runs (10 atoms, 108 k-points): from 7 s (bands at 41 k-points) to 19 s (bands at 103 k-points) on 16 vCPUs (Intel Xeon), summing to 35 s.", "r²SCAN+SOC single point with band energies, 2 runs (10 atoms, 108 k-points): 21 s (bands at 3 k-points) and 23 s (bands at 10 k-points) on 4 vCPUs (Intel Xeon).", "Gaussian-process model of a hybrid's correction to the bands, 3 runs: 1 to 2 s each on 4 vCPUs (AMD EPYC), summing to 4 s.", "HSE06+SOC single point with band energies, 2 runs (10 atoms, 50 k-points, light settings): 88 s (bands at 19 k-points) and 89 s (bands at 15 k-points) on 16 vCPUs (Intel Xeon).", "BoltzTraP2, band interpolation and Boltzmann transport (10 atoms, 7 bands, 154 irreducible k-points): 17 s on 4 vCPUs (AMD EPYC).", "BoltzTraP2, band interpolation and search for valleys (10 atoms, 7 bands, 154 irreducible k-points): 12 s on 4 vCPUs (AMD EPYC).", "Together these used 62 vCPU-minutes."]}}